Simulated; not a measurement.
{"formula": "Cu5Zn8", "space_group": "I-43m", "property": "plasma frequency and Fermi velocity", "method": {"name": "r²SCAN", "program": "The DFT code and BoltzTraP2 26.3.1", "known_error": "In our tests on 28 metals, its plasma frequencies missed the measured ones by 13% in the median and were mostly too high, most of all in the magnets Fe and FeSn, at 1.7 and 2.6 times the measured."}, "notes": ["BoltzTraP2 interpolated the bands from 72 irreducible k-points. The sums over the Fermi surface are at 300 K, without spin–orbit coupling. The plasma frequency is Drude's, unscreened. All electrons are taken to have one mean free path λ, which isn't calculated. Correlations that make electrons heavier are left out."], "structure": {"cell": {"a": 8.737}, "sites": [["Cu", "8c", 0.1723, 0.1723, 0.1723], ["Cu", "12e", 0.356, 0, 0], ["Zn", "8c", 0.3907, 0.3907, 0.3907], ["Zn", "24g", 0.1867, 0.1867, 0.4654]], "relaxed_in": "r²SCAN", "starting_structure": "a measured one from the Crystallography Open Database"}, "values": {"plasma_frequency_eV": 5.87, "rms_fermi_velocity_1e5_m_per_s": 11.3, "resistivity_times_mean_free_path_1e-16_ohm_m2": 17.0}, "ground_state": {"method": "r²SCAN", "program": "dft", "energy_above_hull_meV_per_atom": 0, "magnetic_order": "none"}, "notes_on_the_results": {"notes": ["On their own k-mesh, these sums have 0.13 states per eV and atom at the Fermi level."]}, "run_times": {"this_property": ["r²SCAN single point with band energies, 5 runs (26 atoms, 6×6×6 k-mesh): from 18 s (bands at 16 k-points) to 3.8 min (bands at 320 k-points) on 16 vCPUs (AMD EPYC), summing to 7.4 min.", "BoltzTraP2, band interpolation and Boltzmann transport, 3 runs (26 atoms): from 9 s (6 bands, 16 irreducible k-points) to 12 s (7 bands, 35 irreducible k-points) on 4 vCPUs (AMD EPYC), summing to 31 s.", "Together these used 2.0 vCPU-hours."]}}